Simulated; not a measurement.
{"formula": "FeAl2Se3S", "space_group": "P1", "property": "relaxed structure and formation energy", "method": {"name": "r²SCAN", "program": "dft", "known_error": "On compounds other than oxides and halides in our tests, it missed measured formation enthalpies by 0.06 eV per atom and volumes by 1.6% on average. Its competing phases and elements may have used any of our builds. Put on one zero, their energies agreed within 0.13 meV per atom in nine of ten, but about one magnetic run in fifty ended in another state."}, "notes": ["A learned potential took the relaxation's first steps, and DFT finished it. No distortion of lower symmetry was looked for, except any that an order of spins or orbitals brings, so the crystal may be unstable against one.", "The hull is built from a list of measured and predicted phases of these elements, in the same method. Most of those were relaxed by a learned potential and then loosely by DFT, which in a few left the potential's cell as it was.", "In our tests the cohesive energies of 22 transition metals missed by 0.4 eV per atom on average, and a compound carries its elements' errors in proportion.", "A label such as Al1 counts that element's sites, in the structure's order.", "Our list of phases has no other structure of this formula, so none was compared.", "Its gap is called direct or indirect in the zone of the magnetic cell, which is twice as large as the crystal's primitive cell and folds its bands.", "r²SCAN can choose the wrong magnetic order, or give one to a crystal that really has none."], "caution": "Some of these results are doubtful; see the notes after them.", "structure": {"cell": {"a": 5.559, "b": 5.622, "c": 6.581, "alpha": 115.2, "beta": 114.11, "gamma": 90.72}, "sites": [["Fe", "1a", 0, 0, 0], ["Al", "1a", 0.5156, 0.5148, 0.0051], ["Al", "1a", 0.7574, 0.269, 0.5118], ["Se", "1a", 0.1368, 0.1341, 0.7443], ["Se", "1a", 0.3894, 0.882, 0.2686], ["Se", "1a", 0.8932, 0.4051, 0.2689], ["S", "1a", 0.6382, 0.6209, 0.7582]], "relaxed_in": "r²SCAN", "before_relaxation": {"source": "a calculated one from the Open Quantum Materials Database", "space_group": "P1", "cell": {"a": 5.577, "b": 5.605, "c": 6.618, "alpha": 115.04, "beta": 113.98, "gamma": 90.75}, "sites": [["Fe", "1a", 0, 0, 0], ["Al", "1a", 0.5136, 0.514, 0.0022], ["Al", "1a", 0.7556, 0.2696, 0.5117], ["Se", "1a", 0.1345, 0.1279, 0.7418], ["Se", "1a", 0.3829, 0.8819, 0.2665], ["Se", "1a", 0.8939, 0.4024, 0.2658], ["S", "1a", 0.6374, 0.6261, 0.7575]]}}, "values": {"formation_energy_eV_per_atom": -0.876, "energy_above_hull_meV_per_atom": 18, "cohesive_energy_eV_per_atom": 4.07, "band_gap_eV": 0.79, "gap_is_direct": false, "least_direct_gap_eV": 0.9, "density_g_per_cm3": 3.8, "volume_Å3_per_atom": 23.64, "magnetic_order": "antiferromagnetic", "kind_of_order_is_decided_in_this_method": true, "net_moment_μB_per_formula_unit": 0.0, "dimensions_of_bonding": 3, "is_polar": true, "nearest_neighbours_Å": {"Al–S": 2.27, "Fe–S": 2.35, "Al–Se": 2.39}, "neighbours": {"Fe": "1 S at 2.35 Å and 3 Se (1 at 2.47 and 2 at 2.48 Å) [FeSSe₃ tetrahedron, angles 105 to 114°]", "Al1 and Al2": "1 S at 2.27 to 2.28 Å and 3 Se at 2.39 to 2.40 Å [AlSSe₃ tetrahedron, angles 105 to 115°]", "Se1, Se2 and Se3": "2 Al at 2.39 to 2.40 Å and 1 Fe at 2.47 to 2.48 Å", "S": "2 Al at 2.27 and 2.28 Å and 1 Fe at 2.35 Å"}, "shortest_distances_of_other_pairs_Å": {"Al–Al": 3.75, "Fe–Al": 3.76}, "lowest_mixture_of_other_formulas": [{"formula": "Al2Se3", "space_group": "Cc", "share_of_atoms": 0.357, "formation_energy_eV_per_atom": -1.006, "structure_is_from": "the Materials Project"}, {"formula": "Al2SeS2", "space_group": "I4_1md", "share_of_atoms": 0.357, "formation_energy_eV_per_atom": -1.167, "structure_is_from": "OQMD"}, {"formula": "FeSe", "space_group": "P4/nmm", "share_of_atoms": 0.286, "formation_energy_eV_per_atom": -0.411, "structure_is_from": "the Materials Project"}], "energy_above_that_mixture_meV_per_atom": 18}, "notes_on_the_results": {"notes": ["Through its 3 Se and 1 S, Fe shares corners with 8 Al. Through its 3 Se and 1 S, each Al shares corners with 4 Fe and 4 Al (Al–S/Se–Al 108 to 111°).", "The formation energy is relative to ferromagnetic bcc Fe, fcc Al, trigonal Se and orthorhombic S₈.", "Without a U, the gap in r²SCAN of a compound with moments on an open d shell can be several times too narrow."]}, "run_times": {"relaxation_and_ground_state": ["The learned potential PET-OMat, first guess at the structure, which DFT may not use (7 atoms): 8 s on 4 vCPUs (AMD EPYC).", "r²SCAN single point, 2 runs (7 atoms): 24 s (150 k-points, light settings) and 37 s (64 k-points, spin-polarised) on 4 vCPUs (Intel Xeon).", "r²SCAN single point, 17 runs (spin-polarised): from 11 s (14 atoms, 72 k-points, light settings) to 3.5 min (7 atoms, 288 k-points) on 16 vCPUs (Intel Xeon), summing to 11 min.", "r²SCAN relaxation (7 atoms, 150 k-points, spin-polarised, 6 steps): 43 s on 16 vCPUs (Intel Xeon).", "r²SCAN single point with band energies, 2 runs (14 atoms, 144 k-points, spin-polarised): 1.7 min (bands at 53 k-points) and 2.2 min (bands at 236 k-points) on 16 vCPUs (Intel Xeon).", "Together these used 4.2 vCPU-hours."]}}